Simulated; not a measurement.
{"formula": "CuTa2O6", "space_group": "Imm2", "property": "relaxed structure and formation energy", "method": {"name": "r²SCAN", "program": "dft", "known_error": "On oxides and halides in our tests, it missed measured formation enthalpies by 0.07 eV per atom and volumes by 1% on average. Its competing phases and elements may have used any of our builds. Put on one zero, their energies agreed within 0.13 meV per atom in nine of ten, but about one magnetic run in fifty ended in another state."}, "notes": ["A learned potential took the relaxation's first steps, and DFT finished it. No distortion of lower symmetry was looked for, except any that an order of spins or orbitals brings, so the crystal may be unstable against one.", "The values with spin–orbit coupling rest on a further run, with no atom moved and the spins started along c. All the others leave it out.", "The hull is built from a list of measured and predicted phases of these elements, in the same method. Most of those were relaxed by a learned potential and then loosely by DFT, which in a few left the potential's cell as it was.", "In our tests the cohesive energies of 22 transition metals missed by 0.4 eV per atom on average, and a compound carries its elements' errors in proportion.", "A label such as O1 counts that element's sites, in the structure's order.", "The formation energy is relative to fcc Cu, bcc Ta and O₂ molecules.", "Its gap is called direct or indirect in the zone of the magnetic cell, which is 4 times as large as the crystal's primitive cell and folds its bands.", "r²SCAN can choose the wrong magnetic order, or give one to a crystal that really has none."], "caution": "Some of these results are doubtful; see the notes after them.", "structure": {"cell": {"a": 5.654, "b": 7.418, "c": 5.178}, "sites": [["Cu", "2a", 0, 0, 0], ["Ta", "4d", 0, 0.2534, 0.4224], ["O", "2a", 0, 0, 0.5693], ["O", "2b", 0, 0.5, 0.3099], ["O", "8e", 0.2247, 0.1853, 0.1301]], "relaxed_in": "r²SCAN", "before_relaxation": {"source": "a calculated one from the Materials Project", "space_group": "Imm2", "cell": {"a": 5.699, "b": 7.479, "c": 5.262}, "sites": [["Cu", "2a", 0, 0, 0], ["Ta", "4d", 0, 0.2525, 0.4162], ["O", "2a", 0, 0, 0.5614], ["O", "2b", 0, 0.5, 0.3091], ["O", "8e", 0.2254, 0.1872, 0.1259]]}}, "values": {"formation_energy_eV_per_atom": -2.506, "energy_above_hull_meV_per_atom": 69, "cohesive_energy_eV_per_atom": 6.6, "band_gap_eV": 1.36, "gap_is_direct": true, "least_direct_gap_eV": 1.36, "density_g_per_cm3": 7.97, "volume_Å3_per_atom": 12.07, "magnetic_order": "antiferromagnetic", "kind_of_order_is_decided_in_this_method": true, "net_moment_μB_per_formula_unit": 0.0, "formation_energy_with_spin_orbit_eV_per_atom": -2.502, "band_gap_with_spin_orbit_eV": 1.34, "dimensions_of_bonding": 3, "is_polar": true, "nearest_neighbours_Å": {"Ta–O": 1.92, "Cu–O": 1.99}, "neighbours": {"Cu": "5 O (4 at 1.99 and 1 at 2.23 Å) [CuO₅ square pyramid]", "Ta": "6 O at 1.92 to 2.04 Å [TaO₆ octahedron, angles 77 to 106°]", "O1": "2 Ta at 2.03 Å and 1 Cu at 2.23 Å", "O2": "2 Ta at 1.92 Å (145° apart)", "O3": "2 Ta at 1.95 and 2.04 Å and 1 Cu at 1.99 Å"}, "shortest_distances_of_other_pairs_Å": {"Cu–Ta": 2.88, "Ta–Ta": 3.66}, "lowest_mixture_of_other_formulas": [{"formula": "Ta2O5", "space_group": "C2/c", "share_of_atoms": 0.778, "formation_energy_eV_per_atom": -3.09, "structure_is_by_analogy": true}, {"formula": "CuO", "space_group": "C2/c", "share_of_atoms": 0.222, "formation_energy_eV_per_atom": -0.771, "structure_is_from": "the Materials Project"}], "energy_above_that_mixture_meV_per_atom": 69}, "measured": ["Measured on CuTa2O6 (phase not stated): band gap 2.4 eV.", "Measured on CuTa2O6 (phase not stated): band gap 2.4 eV (approximate)."], "notes_on_the_results": {"notes": ["Through its 5 O, Cu shares edges with 2 Ta, and corners with 6 Ta. Through its 6 O, Ta shares an edge with 1 Cu, and corners with 3 Cu and 6 Ta (Ta–O–Ta 136 to 148°).", "Another structure of this formula, one from OQMD in space group Pmmm, lies 67 meV per atom below the crystal. That structure has a formation energy of −2.573 eV per atom and 11.8 Å³ per atom, and is listed with 36 atoms in its primitive cell. On its own mesh of k-points, that structure's gap is 1.1 eV in r²SCAN (a full calculation may find another magnetic order, and a gap that differs by about 1 eV).", "Another structure of this formula, one from the Materials Project in space group P4_2/mnm, lies 29 meV per atom below the crystal.", "Without a U, the gap in r²SCAN of a compound with moments on an open d shell can be several times too narrow."]}, "run_times": {"relaxation_and_ground_state": ["The learned potential PET-MAD, first guess at the structure, which DFT may not use (9 atoms): 16 s on 4 vCPUs (AMD EPYC).", "r²SCAN single point, 14 runs: from 7 s (9 atoms, 75 k-points, light settings) to 32 s (9 atoms, 384 k-points, spin-polarised) on 4 vCPUs (AMD EPYC), summing to 3.6 min.", "r²SCAN single point, 4 runs (spin-polarised): from 15 s (36 atoms, 3×3×3 k-mesh, light settings) to 31 s (36 atoms, 96 k-points) on 16 vCPUs (AMD EPYC), summing to 80 s.", "r²SCAN relaxation (9 atoms, 75 k-points, spin-polarised, 7 steps): 18 s on 4 vCPUs (AMD EPYC).", "r²SCAN single point with band energies, 3 runs (36 atoms, spin-polarised): from 15 s (16 k-points, bands at 11 k-points) to 44 s (96 k-points, bands at 33 k-points) on 16 vCPUs (AMD EPYC), summing to 92 s.", "r²SCAN+SOC single point with band energies (36 atoms, 16 k-points, bands at 11 k-points): 44 s on 16 vCPUs (AMD EPYC).", "Together these used 74 vCPU-minutes."]}}